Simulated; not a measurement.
{"formula": "Au2ZnAl", "space_group": "P4mm", "property": "plasma frequency and Fermi velocity", "method": {"name": "r²SCAN", "program": "The DFT code and BoltzTraP2 26.3.1", "known_error": "In our tests on 28 metals, its plasma frequencies missed the measured ones by 13% in the median and were mostly too high, most of all in the magnets Fe and FeSn, at 1.7 and 2.6 times the measured."}, "notes": ["BoltzTraP2 interpolated the bands from 280 irreducible k-points. The sums over the Fermi surface are at 300 K, without spin–orbit coupling. The plasma frequency is Drude's, unscreened. All electrons are taken to have one mean free path λ, which isn't calculated. Correlations that make electrons heavier are left out."], "structure": {"cell": {"a": 3.504, "c": 5.341}, "sites": [["Au", "1a", 0, 0, 0], ["Au", "1b", 0.5, 0.5, 0.3267], ["Zn", "1a", 0, 0, 0.5117], ["Al", "1b", 0.5, 0.5, 0.8123]], "relaxed_in": "r²SCAN", "starting_structure": "a calculated one from the Alexandria database"}, "values": {"plasma_frequency_eV": 7.0, "rms_fermi_velocity_1e5_m_per_s": 11.4, "resistivity_times_mean_free_path_1e-16_ohm_m2": 11.9, "lowest_plasma_frequency_eV": 6.69, "highest_plasma_frequency_eV": 7.14, "resistivity_times_mean_free_path_along_best_axis_1e-16_ohm_m2": 11.6, "resistivity_times_mean_free_path_along_worst_axis_1e-16_ohm_m2": 12.7}, "ground_state": {"method": "r²SCAN", "program": "dft", "energy_above_hull_meV_per_atom": 11, "magnetic_order": "none"}, "notes_on_the_results": {"notes": ["The plasma frequency is 7.14 eV in the ab plane and 6.69 along c, with a root mean square of 7.00. On their own k-mesh, these sums have 0.24 states per eV and atom at the Fermi level.", "The resistivity times λ is 11.6 × 10⁻¹⁶ Ω m² in the ab plane and 12.7 along c, with a harmonic mean of 11.9."]}, "run_times": {"this_property": ["r²SCAN single point with band energies, 3 runs (4 atoms, 640 k-points): from 11 s (bands at 126 k-points) to 14 s (bands at 320 k-points) on 4 vCPUs (AMD EPYC), summing to 38 s.", "BoltzTraP2, band interpolation and Boltzmann transport, 2 runs (4 atoms, 2 bands): 7 s (126 irreducible k-points) and 7 s (280 irreducible k-points) on 4 vCPUs (Intel Xeon).", "Together these used 3.5 vCPU-minutes."]}}